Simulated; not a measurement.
{"formula": "Cs2RuCl4F2", "space_group": "I4/mmm", "property": "orbital make-up of the electronic states", "method": {"name": "r²SCAN+rVV10, with Löwdin's projections of the states", "program": "our DFT code", "known_error": "In our tests on 61 crystals, our DFT code and VASP agreed within 0.05 eV on a centre and 1 point on a share nine times in ten, but another choice of orbitals often changes a share by 10 to 60% of itself, and typically moves a centre by 0.1 eV, or by 0.3 for an early metal's d and 0.7 for a metal's p."}, "notes": ["Our DFT code projects the states on free atoms' orbitals, made orthogonal by Löwdin's method, and our own script averages over energy, so counts and shares are approximate.", "A shell's centre is the mean energy of the middle 80% of its filled states, over all its element's atoms, and its marks are the means around their 10% and 90% points. Its count includes its share of the bonds, so a formally empty shell has one too.", "What a shell has below the lowest energy that is counted, as in the 2s bands of N, O and F, is left out, so its count can be short.", "Energies are from the valence-band top, and states are counted down to −12 eV, or −17 for Cs 5p. A shell may have gaps between its marks, so its centre is a mean and needn't be a level. Weight in a distant band can pull a mark far out, and the centre too.", "The shares of the highest filled and the lowest empty state are means over any states that are degenerate with them. Those within 0.3 eV can differ, since a flatter band nearby can outweigh that state.", "The rest of the states lies in shells that aren't named, such as most elements' outer s, or in no orbital, as between the atoms. Most metals' empty p shells aren't projected on, so their neighbours' counts and shares take in part of that weight.", "The empty d shell of Cs isn't projected on, so the other atoms' shares take in part of that weight.", "These states are calculated without spin–orbit coupling, which would split Cs 5p.", "The remaining notes are on the crystal's structure and ground state.", "Without a U, the gap in r²SCAN+rVV10 of a compound with moments on an open d shell can be several times too narrow.", "r²SCAN+rVV10 can choose the wrong magnetic order, or give one to a crystal that really has none."], "caution": "The crystal's structure or ground state is in some doubt; see the notes after the results.", "structure": {"cell": {"a": 6.977, "c": 10.029}, "sites": [["Cs", "4d", 0, 0.5, 0.25], ["Ru", "2a", 0, 0, 0], ["Cl", "8h", 0.2383, 0.2383, 0], ["F", "4e", 0, 0, 0.1889]], "relaxed_in": "r²SCAN+rVV10", "starting_structure": "a calculated one, made by putting other elements into a structure from the Materials Project or the Crystallography Open Database and relaxing it with the learned potential PET-OMat"}, "values": {"filled_shells": {"Cs 5p": {"electrons_per_atom": 6.0, "centre_eV": -6.93, "lower_mark_eV": -7.1, "upper_mark_eV": -6.3}, "Ru 4d": {"electrons_per_atom": 6.0, "centre_eV": -3.5, "lower_mark_eV": -6.3, "upper_mark_eV": -0.4}, "Cl 3p": {"electrons_per_atom": 5.5, "centre_eV": -2.5, "lower_mark_eV": -4.6, "upper_mark_eV": -1.3}, "F 2p": {"electrons_per_atom": 5.5, "centre_eV": -4.6, "lower_mark_eV": -6.5, "upper_mark_eV": -2.4}}, "shares_within_0.3_eV_of_the_valence_band_top_percent": {"Ru 4d": 60, "Cl 3p": 38, "the rest": 2}, "shares_within_0.3_eV_of_the_conduction_band_bottom_percent": {"Ru 4d": 73, "F 2p": 14, "Cl 3p": 10, "the rest": 2}, "shares_of_the_highest_filled_state_percent": {"Ru 4d": 58, "Cl 3p": 40, "the rest": 2}, "shares_of_the_lowest_empty_state_percent": {"Ru 4d": 74, "F 2p": 14, "Cl 3p": 9, "the rest": 3}}, "ground_state": {"method": "r²SCAN+rVV10", "program": "our DFT code", "energy_above_hull_meV_per_atom": 14, "magnetic_order": "antiferromagnetic", "kind_of_order_is_decided_in_this_method": false}, "notes_on_the_results": {"notes": ["The highest energy at which Cs 5p holds most of the states is −6.75 eV, with no empty range between that and the next filled states.", "The remaining notes are on the crystal's structure and ground state.", "The magnetic order is undecided, since the lowest states are too close to rank with confidence.", "The gap depends on the order: in r²SCAN+rVV10 and on the same k-points, another state, with a net moment of 2.0 μB per formula unit, has a gap that is 0.16 eV narrower.", "The ground state leaves out spin–orbit coupling, which is strong on Ru, and can change or remove the moments, and with them the order and any gap."]}, "run_times": {"this_property": ["Our DFT code, r²SCAN+rVV10 single point with density of states (18 atoms, 48 k-points, 384-point k-mesh for the density of states, spin-polarised): 81 s on 16 vCPUs (Intel Xeon)."]}}